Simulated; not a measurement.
{"formula": "Rb2Ag2ThS4", "space_group": "C2/m", "property": "relaxed structure and formation energy", "method": {"name": "r²SCAN+rVV10", "program": "our DFT code"}, "notes": ["A learned potential took the relaxation's first steps, and DFT finished it. No distortion of lower symmetry was looked for, except any that an order of spins or orbitals brings, so the crystal may be unstable against one.", "The values with spin–orbit coupling rest on a further run, with no atom moved. All the others leave it out. In our tests on ThN and ThTe, the coupling raised the formation energy by 0.01 eV per atom in our DFT code, but by 0.06 and 0.03 in VASP.", "The hull is built from a list of measured and predicted phases of these elements, in the same method. Most of those were relaxed by a learned potential and then loosely by DFT, which in a few left the potential's cell as it was.", "In our tests the cohesive energies of 22 transition metals missed by 0.4 eV per atom on average, and a compound carries its elements' errors in proportion.", "In our tests the cohesive energies of Th to Cm missed by up to 1 eV per atom.", "A label such as S1 counts that element's sites, in the structure's order.", "The formation energy is relative to bcc Rb, fcc Ag, fcc Th and orthorhombic S₈.", "Our list of phases has no other structure of this formula, so none was compared.", "Thorium has no stable isotope, so this crystal is radioactive.", "r²SCAN+rVV10 puts Cu's and Ag's filled d levels too high, so such a compound's gap is typically 0.6 to 1.1 eV too narrow, and can close."], "structure": {"cell": {"a": 15.128, "b": 4.179, "c": 7.86, "beta": 109.95}, "sites": [["Rb", "4i", 0.1363, 0, 0.5675], ["Ag", "4i", 0.3183, 0, 0.0149], ["Th", "2a", 0, 0, 0], ["S", "4i", 0.194, 0, 0.1894], ["S", "4i", 0.4873, 0, 0.2336]], "relaxed_in": "r²SCAN+rVV10", "before_relaxation": {"source": "a calculated one from the Alexandria database", "space_group": "C2/m", "cell": {"a": 15.307, "b": 4.233, "c": 7.98, "beta": 109.77}, "sites": [["Rb", "4i", 0.1375, 0, 0.5685], ["Ag", "4i", 0.32, 0, 0.014], ["Th", "2a", 0, 0, 0], ["S", "4i", 0.1926, 0, 0.1853], ["S", "4i", 0.4881, 0, 0.2291]]}}, "values": {"formation_energy_eV_per_atom": -1.38, "energy_above_hull_meV_per_atom": 0, "cohesive_energy_eV_per_atom": 4.34, "band_gap_eV": 1.85, "gap_is_direct": true, "least_direct_gap_eV": 1.85, "density_g_per_cm3": 5.31, "volume_Å3_per_atom": 25.95, "magnetic_order": "none", "formation_energy_with_spin_orbit_eV_per_atom": -1.378, "band_gap_with_spin_orbit_eV": 1.84, "least_direct_gap_with_spin_orbit_eV": 1.84, "dimensions_of_bonding": 3, "is_polar": false, "nearest_neighbours_Å": {"Ag–S": 2.55, "Th–S": 2.8, "Rb–S": 3.36}, "neighbours": {"Rb": "7 S (2 at 3.36, 1 at 3.37 and 4 at 3.51 Å)", "Ag": "4 S (1 at 2.55, 2 at 2.60 and 1 at 2.68 Å), 2 Ag at 2.89 Å and 2 Th at 3.49 Å [AgS₄ tetrahedron, angles 105 to 114°]", "Th": "6 S (2 at 2.80 and 4 at 2.83 Å) and 4 Ag at 3.49 Å [ThS₆ octahedron, angles 85 to 95°]", "S1": "3 Ag (2 at 2.60 and 1 at 2.68 Å), 1 Th at 2.80 Å and 3 Rb (2 at 3.36 and 1 at 3.37 Å)", "S2": "1 Ag at 2.55 Å, 2 Th at 2.83 Å and 4 Rb at 3.51 Å"}, "shortest_distances_of_other_pairs_Å": {"Rb–Ag": 3.65, "Rb–Rb": 3.89}, "lowest_mixture_of_other_formulas": [{"formula": "RbAgThS3", "space_group": "Cmcm", "share_of_atoms": 0.444, "formation_energy_eV_per_atom": -1.636, "structure_is_by_analogy": true}, {"formula": "Rb2Ag4S3", "space_group": "C2/m", "share_of_atoms": 0.333, "formation_energy_eV_per_atom": -0.6, "structure_is_from": "the Materials Project"}, {"formula": "Rb2ThS3", "space_group": "C2/m", "share_of_atoms": 0.222, "formation_energy_eV_per_atom": -1.954, "structure_is_from": "Alexandria"}], "energy_above_that_mixture_meV_per_atom": -19}, "notes_on_the_results": {"notes": ["Through its 4 S, Ag shares edges with 2 Ag and 2 Th, and corners with 2 Ag (Ag–S–Ag 107°) and 1 Th. Through its 6 S, Th shares edges with 4 Ag and 2 Th, and corners with 2 Ag. That count leaves out Rb.", "The relaxed crystal is itself among the listed phases, one from Alexandria.", "No moments survive from a start with parallel spins.", "The band gap is direct, at Γ."], "on_the_method": {"known_error": "On compounds with a large volume per atom in our tests, it missed measured formation enthalpies by 0.06 eV per atom and volumes by 1.7% on average. Its competing phases and elements may have used any of our builds. Put on one zero, their energies agreed within 0.13 meV per atom in nine of ten, but about one magnetic run in fifty ended in another state."}}, "run_times": {"relaxation_and_ground_state": ["The learned potential PET-MAD, first guess at the structure, which DFT may not use (9 atoms): 11 s on 4 vCPUs (Intel Xeon).", "Our DFT code, r²SCAN+rVV10 single point, 2 runs (9 atoms): 8 s (24 k-points) and 22 s (48 k-points, spin-polarised) on 4 vCPUs (Intel Xeon).", "Our DFT code, r²SCAN+rVV10 single point (9 atoms, 200 k-points): 7 s on 16 vCPUs (Intel Xeon).", "Our DFT code, r²SCAN+rVV10 relaxation (9 atoms, 48 k-points, 5 steps): 10 s on 16 vCPUs (Intel Xeon).", "Our DFT code, r²SCAN+rVV10 single point with band energies (9 atoms, 48 k-points, bands at 88 k-points): 4 s on 16 vCPUs (AMD EPYC).", "Our DFT code, r²SCAN+rVV10 single point with band energies (9 atoms, 48 k-points, bands at 5 k-points): 14 s on 4 vCPUs (Intel Xeon).", "Our DFT code, r²SCAN+rVV10+SOC single point with band energies (9 atoms, 24 k-points, bands at 10 k-points): 9 s on 16 vCPUs (Intel Xeon).", "Together these used 12 vCPU-minutes."]}}